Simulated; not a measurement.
{"formula": "YScMgAg", "space_group": "P4mm", "property": "relaxed structure and formation energy", "method": {"name": "r²SCAN", "program": "dft", "known_error": "On alloys and other crystals with few anions or none in our tests, it missed measured formation enthalpies by 0.05 eV per atom and volumes by 1.5% on average. Its competing phases and elements may have used any of our builds. Put on one zero, their energies agreed within 0.13 meV per atom in nine of ten, but about one magnetic run in fifty ended in another state."}, "notes": ["A learned potential took the relaxation's first steps, and DFT finished it. No distortion of lower symmetry was looked for, except any that an order of spins or orbitals brings, so the crystal may be unstable against one.", "The hull is built from a list of measured and predicted phases of these elements, in the same method. Most of those were relaxed by a learned potential and then loosely by DFT, which in a few left the potential's cell as it was.", "In our tests the cohesive energies of 22 transition metals missed by 0.4 eV per atom on average, and a compound carries its elements' errors in proportion.", "The states at the Fermi level are averaged over about 0.1 eV.", "Our list of phases has no other structure of this formula, so none was compared."], "structure": {"cell": {"a": 3.607, "c": 7.242}, "sites": [["Y", "1a", 0, 0, 0], ["Sc", "1a", 0, 0, 0.4673], ["Mg", "1b", 0.5, 0.5, 0.7116], ["Ag", "1b", 0.5, 0.5, 0.2601]], "relaxed_in": "r²SCAN", "before_relaxation": {"source": "a calculated one from the Alexandria database", "space_group": "P4mm", "cell": {"a": 3.637, "c": 7.128}, "sites": [["Y", "1a", 0, 0, 0], ["Sc", "1a", 0, 0, 0.48], ["Mg", "1b", 0.5, 0.5, 0.7188], ["Ag", "1b", 0.5, 0.5, 0.2634]]}}, "values": {"formation_energy_eV_per_atom": -0.168, "energy_above_hull_meV_per_atom": 45, "cohesive_energy_eV_per_atom": 3.35, "band_gap_eV": 0.0, "states_at_fermi_level_per_eV_per_atom": 0.9, "unenhanced_sommerfeld_coefficient_mJ_per_K2_per_mol_of_atoms": 2.11, "density_g_per_cm3": 4.69, "volume_Å3_per_atom": 23.55, "magnetic_order": "none", "dimensions_of_bonding": 3, "is_polar": true, "nearest_neighbours_Å": {"Sc–Ag": 2.96, "Sc–Mg": 3.1, "Y–Ag": 3.17}, "neighbours": {"Y": "4 Ag at 3.17 Å, 4 Mg at 3.30 Å, 1 Sc at 3.38 Å and 4 Y at 3.61 Å", "Sc": "4 Ag at 2.96 Å, 4 Mg at 3.10 Å, 1 Y at 3.38 Å and 4 Sc at 3.61 Å", "Mg": "4 Sc at 3.10 Å, 1 Ag at 3.27 Å, 4 Y at 3.30 Å and 4 Mg at 3.61 Å", "Ag": "4 Sc at 2.96 Å, 4 Y at 3.17 Å and 1 Mg at 3.27 Å"}, "shortest_distances_of_other_pairs_Å": {"Ag–Ag": 3.61}, "lowest_mixture_of_other_formulas": [{"formula": "YMgAg", "space_group": "P-62m", "share_of_atoms": 0.75, "formation_energy_eV_per_atom": -0.284, "structure_is_from": "the Materials Project"}, {"formula": "Sc", "share_of_atoms": 0.25}], "energy_above_that_mixture_meV_per_atom": 45}, "notes_on_the_results": {"notes": ["The formation energy is relative to hcp Y (ferromagnetic in r²SCAN, unlike the real metal; the moments lower that metal by about 40 meV per Y atom), hcp Sc (ferromagnetic in r²SCAN, unlike the real metal; the moments lower that metal by about 40 meV per Sc atom), hcp Mg and fcc Ag.", "No lower state came from starting with parallel or opposed spins. The first, coarse run had moments, which died in the relaxation."]}, "run_times": {"relaxation_and_ground_state": ["The learned potential PET-MAD, first guess at the structure, which DFT may not use (4 atoms): 12 s on 4 vCPUs (AMD EPYC).", "r²SCAN single point, 16 runs: from 6 s (4 atoms, 392 k-points, light settings) to 49 s (8 atoms, 200 k-points, spin-polarised, light settings) on 4 vCPUs (AMD EPYC), summing to 4.6 min.", "r²SCAN relaxation, 2 runs (4 atoms, 384 k-points, spin-polarised, 7 steps): 29 to 34 s each on 4 vCPUs (AMD EPYC).", "r²SCAN relaxation (4 atoms, 2,250 k-points, 6 steps): 20 s on 16 vCPUs (AMD EPYC).", "r²SCAN single point with band energies (4 atoms, 486 k-points, bands at 234 k-points): 18 s on 4 vCPUs (AMD EPYC).", "Together these used 30 vCPU-minutes."]}}